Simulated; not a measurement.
{"formula": "C2H4AlCl4Cu", "space_group": "Pna2_1", "property": "Bader charges", "method": {"name": "r²SCAN+rVV10, with Bader's analysis of the density", "program": "our DFT code", "known_error": "In our tests on over 100 crystals, our DFT code's and VASP's mean charges of an element differed by 0.01 e in the median, and by about 0.3 e at most, in perchlorates, where our DFT code's match a calculation with all the electrons."}, "notes": ["Sites are numbered by element in the order of the structure's list, and are given only where an element's atoms differ by 0.05 e or more.", "A Bader charge is not an oxidation state: in a salt it's usually smaller, and in an alloy it also counts how the atoms share the space.", "Our own script averages the atoms' charges, and gives any maximum of the density on a bond between two like atoms of a non-metal or metalloid to those atoms.", "The remaining notes are on the crystal's structure and ground state.", "r²SCAN binds monovalent Cu in halides too weakly against divalent Cu and the metal, by 0.3 to 0.5 eV for each Cu atom in our tests against measurement. So it makes the real CuCl, CuBr and CuI unstable, and halides with less Cu too stable.", "r²SCAN+rVV10 puts Cu's and Ag's filled d levels too high, so such a compound's gap is typically 1 to 2 eV too narrow, and can close."], "structure": {"cell": {"a": 7.172, "b": 15.785, "c": 6.921}, "sites": [["Cu", "4a", 0.0766, 0.0823, 0], ["Al", "4a", 0.187, 0.1295, 0.509], ["C", "4a", 0.0639, 0.8058, 0.5023], ["C", "4a", 0.1886, 0.8717, 0.5156], ["H", "4a", 0.0175, 0.7722, 0.6306], ["H", "4a", 0.0347, 0.7757, 0.3645], ["H", "4a", 0.2409, 0.3956, 0.8879], ["H", "4a", 0.2566, 0.3917, 0.1545], ["Cl", "4a", 0.0808, 0.9366, 0.0133], ["Cl", "4a", 0.1327, 0.2607, 0.5071], ["Cl", "4a", 0.1683, 0.5902, 0.2672], ["Cl", "4a", 0.1671, 0.5888, 0.7548]], "relaxed_in": "r²SCAN+rVV10", "starting_structure": "a measured one from the Crystallography Open Database"}, "values": {"mean_charges_e": {"Cu": 0.68, "Al": 2.46, "C": -0.17, "H": 0.09, "Cl": -0.79}, "charges_of_unlike_sites_e": {"Cl1": -0.77, "Cl2": -0.82, "Cl3": -0.78, "Cl4": -0.79}, "mean_basin_volumes_Å3": {"Cu": 13.5, "Al": 4.5, "C": 12.5, "H": 6.4, "Cl": 31.5}}, "ground_state": {"method": "r²SCAN+rVV10", "program": "our DFT code", "energy_above_hull_meV_per_atom": 63, "magnetic_order": "none"}, "notes_on_the_results": {"notes": ["The remaining notes are on the crystal's structure and ground state.", "Its volume ends 6% smaller than in the measured structure from which it began. The calculation leaves out thermal and zero-point expansion."]}, "run_times": {"this_property": ["Our DFT code, r²SCAN+rVV10 single point with Bader charges (48 atoms, 60 k-points): 51 s on 16 vCPUs (AMD EPYC)."]}}